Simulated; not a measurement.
{"material": "amorphous SiO₂/largely crystalline HfO₂ with an oxide layer of 75% Sn and 25% Tc", "family": "dipole layers between amorphous silica and largely crystalline hafnia", "design": {"dopant": "Tc", "codopant": "Sn", "share": 75}, "added_cations_1e14_per_cm2": {"Sn": 5.44, "Tc": 1.81}, "method": "Learned potentials made this structure. NEP89 quenched the two films, and PET-MAD relaxed them, and then, with every mass set to 25 u, melted the middle of the stack at 5000 K, held it at 3200 K for 4.5 ps, cooled it to 1400 K in 9 ps and then to 100 K, and relaxed it. r²SCAN at 500 eV (PAW, Γ point, dipole correction) then relaxed it for up to 12 steps, towards 0.12 eV/Å. Atoms tagged 0 stayed where the potentials put them, and those tagged 2 moved as one body. The undoped stacks' and crystalline oxides' values were calculated beforehand in the DFT code, with the same PAW files. A threshold shift is the vacuum step of a blank, which is the same stack with a layer of HfO₂, less this stack's. In trials with Tc alone, no chain of bonds joined the silica to the hafnia in 8 of 11 cells. The shift of such a cell is that of two separate faces with the oxide between them, and not of a bonded gate stack.", "check_against_measurements": "This method missed its check: for six elements, differences between mean shifts were 0.32 V off, where 0.25 was allowed and predicting no change gives 0.44. That supports a large change's direction, and not its size. The other quantities are unchecked. No measured shift was compared for Sn. No measured shift was compared for Tc.", "limits": "There is no silicon channel, gate metal or fixed charge, and the layer was put at the interface by hand. The potentials have no explicit long-range electrostatics. PET-MAD's energies favour large dipoles more than r²SCAN's do, so it probably exaggerates differences between layers. The slab's free faces can set its gap. The melt's height is fixed by an assumed volume for each oxide, which the added thickness mostly repeats.", "note": "This is one small glass. Its step scatters from glass to glass by 0.6 to 1.2 V, depending on the layer, so only the mean of many is a prediction. A state's shares are as the DFT code divides it among the atoms, and another division would give other shares.", "zero_of_the_shifts": "The blank only adds HfO₂ to HfO₂, which should shift nothing, yet its vacuum step lies 0.26 ± 0.05 V from that of the stack with no layer, for an unknown cause. So the zero of these shifts is unsure by about that much, and those from the blank were mostly more negative than the measured ones.", "threshold_shift_of_all_cells_V": {"mean": 0.016, "standard_error": 0.079, "cells": 110, "mean_from_the_stack_with_no_layer": 0.303}, "r2SCAN": {"vacuum_step_hafnia_less_silica_eV": -3.421, "slab_gap_eV": 1.644, "highest_filled_state_shares": {"O": 0.96, "Si": 0.02, "Hf": 0.0, "Sn": 0.02, "Tc": 0.0}, "lowest_empty_state_shares": {"O": 0.5, "Si": 0.0, "Hf": 0.03, "Sn": 0.0, "Tc": 0.47}, "threshold_shift_V": 2.445, "largest_force_left_eV_per_angstrom": 0.068, "dopants": {"Sn": {"effective_coordination_number": 4.71, "oxygen_bond_angstrom": 2.016, "share_of_its_oxygens_on_Si": 0.38, "share_of_its_oxygens_on_Hf": 0.38}, "Tc": {"effective_coordination_number": 3.87, "oxygen_bond_angstrom": 1.713, "share_of_its_oxygens_on_Si": 0.0, "share_of_its_oxygens_on_Hf": 0.38}}, "Si_O_Si_bridges": 43, "oxygens_on_one_Si": 10, "O_O_bonds": 0}, "structure_from_the_learned_potentials": {"cell_angstrom": [10.5, 10.5, 30.0], "elements": "O O O O O O Si O Si Si Si O O O O O Si Si Si O O O O O O Si Si Si O O O Si O O O O Si O O O O Si O O O O Si Si O O Si Si O O Si O O O O O Si Si Si Si O O O Si O O O Si O O Hf O O Hf O Hf O O O Hf O Hf O O O O Hf O Hf Hf Hf Hf O O O O O O Hf O O O Hf O Hf O O O O Hf O O Hf Hf O O O Hf O O Hf O Hf O O O Hf Hf O O O Hf Hf O O O O Hf O O O O O O O O O Sn O Sn O Sn O Sn O Sn O O Sn Tc O O O O O Tc O", "tags": "101110011011010001010010011000100001011110010000100011110011111001010101211122122221221112212111211211222111121122221212211221122111221221112221111111111111111111111111111", "positions_angstrom": [[7.796, 2.606, 9.74], [5.072, 6.774, 6.447], [5.619, 4.167, 9.626], [7.58, 4.308, 11.443], [1.545, 10.287, 12.517], [7.881, 7.636, 6.11], [1.552, 8.604, 6.453], [7.246, 8.297, 10.964], [4.504, 5.348, 9.673], [4.148, 9.952, 6.285], [7.123, 9.886, 11.224], [5.244, 6.741, 10.042], [2.979, 3.093, 6.354], [5.753, 2.194, 11.358], [3.766, 5.393, 8.177], [9.77, 1.144, 8.542], [4.413, 2.364, 6.586], [3.84, 6.54, 16.511], [8.202, 1.289, 8.946], [9.59, 7.888, 17.448], [1.189, 4.68, 7.936], [5.832, 3.13, 6.278], [10.297, 8.493, 11.701], [2.469, 7.542, 7.317], [9.342, 5.638, 5.389], [0.328, 6.962, 11.622], [4.706, 0.943, 11.566], [9.357, 4.074, 5.836], [6.7, 7.83, 8.302], [0.802, 9.751, 7.316], [0.862, 6.602, 10.079], [0.252, 5.694, 8.797], [4.373, 0.968, 5.738], [9.897, 6.681, 7.797], [2.63, 5.498, 5.854], [7.867, 6.186, 9.774], [3.447, 0.871, 8.739], [7.952, 5.288, 15.228], [0.851, 9.835, 9.853], [3.574, 5.122, 10.989], [9.567, 5.95, 11.906], [7.42, 2.819, 6.558], [1.883, 1.278, 8.556], [0.407, 5.288, 14.831], [0.444, 3.66, 5.748], [4.423, 2.023, 8.174], [1.805, 4.212, 6.48], [0.62, 0.262, 8.555], [5.538, 10.088, 11.347], [3.784, 10.035, 7.878], [9.432, 7.019, 6.257], [6.34, 7.835, 6.724], [4.028, 0.949, 13.022], [9.813, 4.649, 9.662], [6.737, 7.304, 9.807], [2.861, 4.994, 13.715], [8.34, 2.939, 5.15], [7.462, 1.465, 7.491], [2.496, 6.726, 15.548], [3.641, 0.846, 10.336], [3.633, 4.372, 12.443], [8.715, 5.213, 10.719], [1.744, 6.01, 14.266], [3.541, 6.37, 6.902], [8.438, 3.956, 7.234], [7.68, 0.038, 9.82], [2.795, 9.296, 5.58], [6.612, 3.31, 10.581], [5.598, 9.187, 6.16], [7.732, 10.408, 12.63], [0.24, 7.899, 5.713], [0.422, 9.963, 11.401], [7.757, 3.005, 22.832], [1.156, 1.216, 20.925], [2.046, 6.43, 20.824], [5.179, 4.311, 13.016], [7.756, 10.006, 22.833], [3.918, 1.251, 23.329], [6.984, 8.141, 16.57], [1.253, 6.5, 24.424], [7.8, 1.253, 24.789], [10.285, 6.502, 23.03], [10.284, 3.002, 23.033], [7.485, 2.96, 20.698], [2.547, 4.751, 24.801], [1.253, 3.0, 24.425], [1.006, 8.209, 21.065], [6.268, 8.55, 20.589], [7.692, 0.351, 16.387], [7.8, 4.752, 24.788], [6.507, 3.0, 24.419], [4.124, 7.945, 17.356], [9.17, 4.751, 23.317], [2.252, 3.05, 20.704], [7.138, 6.543, 20.754], [7.624, 10.017, 20.768], [0.107, 1.25, 24.845], [9.132, 2.707, 16.194], [3.645, 2.884, 19.183], [5.36, 1.25, 24.85], [6.76, 5.05, 17.833], [5.446, 6.537, 19.536], [1.253, 10.0, 24.425], [0.106, 4.752, 24.847], [2.506, 6.504, 22.843], [6.095, 3.066, 15.97], [10.118, 4.673, 19.471], [0.771, 3.016, 19.234], [4.78, 1.267, 19.554], [10.283, 10.0, 23.034], [0.138, 0.956, 17.311], [8.798, 8.28, 21.19], [5.031, 10.0, 23.037], [6.507, 6.499, 24.418], [2.548, 1.254, 24.802], [5.36, 8.249, 24.85], [8.312, 6.421, 17.156], [9.17, 1.251, 23.317], [8.849, 4.639, 21.104], [2.505, 3.005, 22.842], [7.758, 6.504, 22.832], [4.978, 4.605, 19.029], [5.886, 10.13, 18.392], [2.548, 8.253, 24.799], [3.919, 8.25, 23.328], [0.697, 6.44, 19.285], [10.018, 8.231, 19.367], [5.36, 4.75, 24.85], [7.799, 8.252, 24.787], [8.944, 1.296, 21.175], [2.122, 9.891, 20.752], [10.223, 1.184, 19.463], [0.106, 8.249, 24.847], [5.031, 3.0, 23.037], [0.279, 2.403, 13.668], [6.507, 9.999, 24.419], [9.171, 8.25, 23.317], [8.72, 2.826, 19.062], [6.351, 1.157, 20.839], [3.522, 8.073, 20.956], [5.032, 6.5, 23.036], [3.918, 4.75, 23.329], [2.505, 10.006, 22.843], [1.045, 4.69, 21.113], [9.873, 10.491, 14.699], [3.565, 4.864, 20.894], [6.321, 4.607, 20.762], [2.034, 1.014, 15.21], [0.777, 9.888, 19.225], [1.219, 9.159, 16.287], [6.165, 2.738, 18.853], [9.527, 3.921, 14.692], [5.244, 10.106, 15.56], [7.604, 3.269, 17.302], [5.085, 6.165, 15.521], [6.051, 4.609, 14.767], [8.786, 10.078, 19.192], [2.134, 1.554, 13.154], [8.406, 6.638, 19.277], [4.684, 8.355, 19.251], [8.166, 2.933, 13.597], [2.786, 3.048, 12.086], [9.078, 1.264, 13.128], [6.43, 9.782, 16.68], [3.675, 1.328, 21.238], [9.509, 4.943, 17.565], [9.943, 0.756, 11.441], [1.343, 6.847, 12.906], [3.588, 10.09, 19.307], [0.656, 0.163, 15.878], [3.724, 5.385, 17.672]]}, "structure_after_r2SCAN": {"cell_angstrom": [10.5, 10.5, 30.0], "elements": "O O O O O O Si O Si Si Si O O O O O Si Si Si O O O O O O Si Si Si O O O Si O O O O Si O O O O Si O O O O Si Si O O Si Si O O Si O O O O O Si Si Si Si O O O Si O O O Si O O Hf O O Hf O Hf O O O Hf O Hf O O O O Hf O Hf Hf Hf Hf O O O O O O Hf O O O Hf O Hf O O O O Hf O O Hf Hf O O O Hf O O Hf O Hf O O O Hf Hf O O O Hf Hf O O O O Hf O O O O O O O O O Sn O Sn O Sn O Sn O Sn O O Sn Tc O O O O O Tc O", "tags": "101110011011010001010010011000100001011110010000100011110011111001010101211122122221221112212111211211222111121122221212211221122111221221112221111111111111111111111111111", "positions_angstrom": [[7.817, 2.641, 9.703], [5.072, 6.774, 6.447], [5.512, 4.063, 9.677], [7.493, 4.3, 11.455], [1.78, 10.031, 12.362], [7.881, 7.636, 6.11], [1.552, 8.604, 6.453], [7.276, 8.181, 10.887], [4.442, 5.284, 9.655], [4.148, 9.952, 6.285], [7.146, 9.758, 11.186], [5.21, 6.648, 10.076], [2.979, 3.093, 6.354], [5.912, 1.999, 11.297], [3.766, 5.393, 8.177], [9.77, 1.144, 8.542], [4.413, 2.364, 6.586], [3.698, 6.043, 16.099], [8.202, 1.289, 8.946], [9.346, 7.281, 16.895], [1.189, 4.68, 7.936], [5.832, 3.13, 6.278], [10.276, 8.458, 11.691], [2.469, 7.542, 7.317], [9.342, 5.638, 5.389], [0.242, 6.919, 11.542], [4.786, 0.843, 11.522], [9.357, 4.074, 5.836], [6.7, 7.83, 8.302], [0.802, 9.751, 7.316], [0.846, 6.617, 10.039], [0.252, 5.694, 8.797], [4.373, 0.968, 5.738], [9.897, 6.681, 7.797], [2.63, 5.498, 5.854], [7.765, 6.019, 9.648], [3.447, 0.871, 8.739], [7.72, 4.825, 14.82], [0.843, 9.777, 9.804], [3.312, 5.028, 10.797], [9.434, 5.992, 11.814], [7.42, 2.819, 6.558], [1.883, 1.278, 8.556], [0.193, 5.035, 14.531], [0.444, 3.66, 5.748], [4.423, 2.023, 8.174], [1.805, 4.212, 6.48], [0.62, 0.262, 8.555], [5.56, 9.946, 11.387], [3.784, 10.035, 7.878], [9.432, 7.019, 6.257], [6.34, 7.835, 6.724], [4.11, 1.052, 12.97], [9.824, 4.63, 9.666], [6.701, 7.195, 9.759], [2.625, 4.608, 13.499], [8.34, 2.939, 5.15], [7.462, 1.465, 7.491], [2.333, 6.377, 15.289], [3.705, 0.767, 10.32], [3.335, 4.116, 12.133], [8.651, 5.152, 10.662], [1.565, 5.7, 14.021], [3.541, 6.37, 6.902], [8.438, 3.956, 7.234], [7.715, 0.038, 9.857], [2.795, 9.296, 5.58], [6.596, 3.255, 10.565], [5.598, 9.187, 6.16], [7.789, 10.162, 12.611], [0.24, 7.899, 5.713], [0.521, 9.851, 11.364], [7.456, 2.377, 22.253], [0.87, 0.629, 20.339], [1.794, 5.81, 20.229], [4.924, 4.042, 12.566], [7.455, 9.378, 22.254], [3.617, 0.624, 22.75], [6.738, 7.495, 16.109], [0.952, 5.873, 23.846], [7.5, 0.626, 24.211], [9.984, 5.875, 22.452], [9.983, 2.374, 22.454], [7.21, 2.313, 20.139], [2.247, 4.123, 24.222], [0.952, 2.373, 23.846], [0.774, 7.582, 20.471], [6.095, 7.956, 19.94], [7.29, -0.363, 15.552], [7.499, 4.125, 24.209], [6.207, 2.372, 23.84], [4.118, 7.439, 16.891], [8.869, 4.124, 22.738], [1.959, 2.442, 20.127], [6.954, 5.839, 20.183], [7.422, 9.424, 20.178], [-0.194, 0.623, 24.266], [8.707, 1.919, 15.728], [3.366, 2.275, 18.627], [5.06, 0.622, 24.272], [6.527, 4.44, 17.396], [5.203, 5.902, 19.109], [0.953, 9.372, 23.846], [-0.195, 4.124, 24.268], [2.206, 5.876, 22.264], [5.792, 2.572, 15.376], [9.834, 4.117, 18.876], [0.497, 2.467, 18.676], [4.497, 0.639, 18.959], [9.982, 9.373, 22.455], [0.201, 0.603, 16.849], [8.558, 7.666, 20.591], [4.73, 9.373, 22.459], [6.206, 5.872, 23.839], [2.247, 0.626, 24.223], [5.059, 7.622, 24.271], [8.032, 5.86, 16.612], [8.87, 0.624, 22.738], [8.552, 4.063, 20.548], [2.204, 2.378, 22.263], [7.457, 5.877, 22.253], [4.703, 3.993, 18.544], [5.586, 9.692, 17.681], [2.247, 7.625, 24.22], [3.619, 7.623, 22.749], [0.48, 5.832, 18.667], [9.801, 7.628, 18.777], [5.059, 4.123, 24.271], [7.499, 7.624, 24.208], [8.667, 0.685, 20.604], [1.855, 9.304, 20.183], [9.974, 0.609, 18.849], [-0.195, 7.622, 24.268], [4.73, 2.373, 22.459], [0.423, 1.903, 14.075], [6.206, 9.372, 23.84], [8.87, 7.623, 22.738], [8.444, 2.272, 18.522], [6.077, 0.51, 20.23], [3.285, 7.472, 20.454], [4.731, 5.872, 22.457], [3.617, 4.123, 22.75], [2.204, 9.379, 22.264], [0.744, 4.116, 20.526], [10.022, 9.882, 14.394], [3.291, 4.225, 20.37], [6.043, 3.941, 20.25], [2.332, 0.366, 14.992], [0.512, 9.299, 18.679], [1.234, 8.703, 16.164], [5.869, 2.116, 18.293], [9.527, 3.508, 14.74], [4.882, 9.228, 14.864], [7.213, 2.632, 16.772], [4.899, 5.615, 15.116], [5.898, 4.159, 14.237], [8.542, 9.51, 18.578], [2.151, 1.339, 13.02], [8.281, 5.903, 18.726], [4.471, 7.739, 18.794], [8.454, 2.763, 13.227], [2.456, 2.813, 11.758], [9.12, 0.94, 13.223], [6.064, 9.101, 16.021], [3.38, 0.689, 20.654], [9.327, 4.28, 16.844], [10.157, 0.704, 11.578], [1.288, 6.684, 12.769], [3.336, 9.44, 18.772], [0.826, -0.323, 15.525], [3.476, 4.925, 17.282]]}, "run_times": ["melt and quench of 2 cells with the learned potential PET-MAD, 64 runs (171 atoms): 4,347 to 7,940 s each on 4 vCPUs (AMD EPYC).", "r²SCAN relaxation, 126 runs (171 atoms): 133 to 1,594 s each on 16 vCPUs (AMD EPYC, Intel Xeon).", "HSE06 single point, 4 runs (171 atoms): 742 to 1,314 s each on 16 vCPUs (AMD EPYC)."]}